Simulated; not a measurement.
{"formula": "RbLaW2O8", "space_group": "C2/m", "property": "point defect", "of": {"defect": "La on Rb's site"}, "method": {"name": "HSE06 supercell at one k-point, with the atoms held where r²SCAN left them after a search in PBEsol, and corrected for its size", "program": "VASP 6.6.1, with our DFT code for the band gap and the permittivities, and pydefect 0.10.1 for the correction"}, "notes": ["Charges from +2 to −2 were calculated, in a supercell of 96 atoms whose images lie 10.9 Å apart. There, at one mean-value k-point, away from Γ, VASP relaxed 19 defect structures with PBEsol, and then, with r²SCAN, the best at each charge that the defect held. A relaxation stops, often at its first step in the second functional, once it is predicted to gain under 4 meV more in the first or 8 meV in the second, and that gain is counted. One that runs out of steps may have up to 50 meV left. The size correction (after Kumagai and Oba) uses a static permittivity of 12.3 to 14.2 by axis.", "Where La has a partly filled d or f shell, its levels are less sure, since its structures and spins come from semilocal functionals, and a hybrid too can misplace such a shell.", "Only the nearest neighbours are listed, so longer bonds may be left out.", "In such a compound of W, HSE06's gap may be too wide as well as too narrow, and the levels' depths err with it.", "The remaining notes are on the crystal's structure and ground state.", "In a wide-gap oxide of Ti, V, Nb, Ta, Mo or W, the gap in r²SCAN is typically 0 to 15% below the measured edge of absorption, by our tests."], "caution": "Some of these results are doubtful; see the notes after them.", "values": {"host_band_gap_eV": 5.2, "stable_charges": [2, 1, -1], "transition_levels": [{"charges": "+2/+1", "above_valence_band_eV": 3.97, "below_conduction_band_eV": 1.23}, {"charges": "+1/-1", "above_valence_band_eV": 4.25, "below_conduction_band_eV": 0.95}]}, "structure": {"cell": {"a": 10.39, "b": 10.941, "c": 7.682, "beta": 126.03}, "sites": [["Rb", "4i", 0.1853, 0, 0.5322], ["La", "4g", 0, 0.1973, 0], ["W", "4h", 0, 0.3369, 0.5], ["W", "4i", 0.3024, 0, 0.0672], ["O", "4i", 0.0836, 0, 0.9084], ["O", "4i", 0.4859, 0, 0.6547], ["O", "8j", 0.0438, 0.2389, 0.3571], ["O", "8j", 0.1667, 0.3745, 0.0519], ["O", "8j", 0.2154, 0.3743, 0.7307]], "relaxed_in": "r²SCAN", "starting_structure": "a measured one from the Crystallography Open Database"}, "ground_state": {"method": "r²SCAN", "program": "our DFT code", "energy_above_hull_meV_per_atom": 0, "magnetic_order": "none"}, "notes_on_the_results": {"notes": ["VASP then ran HSE06 on four of the defect's structures and on the perfect cell, with the atoms held. Those are the states that were stable in r²SCAN or might become so, with any other spin that lay lowest in PBEsol but that neither of the two could hold, and the hybrid hasn't tested any other charge. The valence-band top is the perfect cell's highest level, moved by r²SCAN's step from its k-point to the true top, and the gap of 5.2 eV is HSE06's by our DFT code. These values leave out spin–orbit coupling, which narrows the ground state's gap by 0.08 eV.", "As the Fermi level rises through the gap, the defect's charge goes from +2 to +1, then −1. (+2/+1) lies 3.97 eV above the valence-band top and 1.23 eV below the conduction-band bottom. (+1/−1) lies 4.25 eV above the valence-band top and 0.95 eV below the conduction-band bottom. It takes more than one electron at once (negative U), and there the charge 0 lies 0.11 eV higher.", "Counting from the valence-band top, the study from r²SCAN's energies, in the same gap, has (+2/+1) at 3.98 eV; (+1/−1) at 4.28 eV. Not all of that study's levels are settled.", "At a charge of +2, it has 8 O at 2.34 to 3.02 Å, where Rb had 8 O at 2.68 to 3.08 Å, and lies 0.4 Å off the site. At a charge of +1, with one unpaired electron and 68% of the atoms' spin on one W, it has 8 O at 2.31 to 2.90 Å, where Rb had 8 O at 2.68 to 3.08 Å, and lies 0.3 Å off the site. At a charge of −1, with one unpaired electron and 63% of the atoms' spin on one W, it has 7 O at 2.32 to 3.10 Å, where Rb had 8 O at 2.68 to 3.08 Å (of which 2 O are now 3.15 to 3.50 Å away), and lies 0.7 Å off the site.", "Another form of this crystal is 2 meV per atom lower, so this one may be unstable to a distortion that this supercell can't hold."], "on_the_method": {"known_error": "This sort of defect wasn't checked systematically, but donors' levels deeper than 0.1 eV were 0.3 eV from measured ones on average, and anion vacancies' 0.5 eV."}}, "run_times": {"this_property": ["Our DFT code, r²SCAN single point (24 atoms, 3×3×3 k-mesh): 12 s on 4 vCPUs (Intel Xeon 6975P-C).", "Our DFT code, HSE06 single point with band energies (24 atoms, 16 k-points, bands at 4 k-points): 57 s on 16 vCPUs (AMD EPYC).", "Our DFT code, r²SCAN single point with band energies (24 atoms, 60 k-points, bands at 4 k-points): 9 s on 16 vCPUs (Intel Xeon).", "Our DFT code, r²SCAN DFPT Γ-point phonons, permittivity and Born charges with their ground state (24 atoms, 3×3×3 k-mesh, further k-points of its own for the field's response): 6 s on one H100 GPU.", "pydefect, finite-size charge corrections, 19 runs: 2 to 4 s each on 4 vCPUs, summing to 47 s.", "Its runs, timed or not, include those on the perfect crystal, and the semilocal search for the defect's structures."]}}